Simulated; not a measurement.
{"material": "amorphous Si₂₁Sb₁₇Te₆₂", "family": "selector and phase-change alloys", "design": {"base": "Te", "second": "Si", "second_percent": 21, "third": "Sb", "third_percent": 17, "fourth": null, "fourth_percent": 0}, "nominal_atomic_percent": {"Sb": 17.0, "Si": 21.0, "Te": 62.0}, "method": "A learned potential (a NEP) cooled 6 melts of about 100 atoms (starting temperature 1200 K) at 0.7 K/ps, under 0.3 GPa, and another, PET-MAD, annealed them. r²SCAN+rVV10 then relaxed each glass's atoms and volume at 0 K. The melts were cooled under a load, which was chosen to bring six trial glasses near their measured densities. So fast a quench leaves more disorder than a real glass has, and the composition may really crystallise or unmix. VASP then calculated the cells in r²SCAN+rVV10 at one k-point, without spin. A cell counts as relaxed if no force is over 0.15 eV/Å. A learned potential proposes how the ions follow a strain or a field, and directions in which it slides are pinned. That can leave one cell's modulus a fifth too high. The moduli are Voigt's averages, an upper bound. Neighbours are counted within 0.4 Å of the sum of their covalent radii but not across four-membered rings, and their means are over the atoms. The mean bond length averages each kind of bond's median. The formation energy is from the elements' crystals and molecules, whose runs had their own cutoff and k-meshes, with no correction. The electrons' responses are plain r²SCAN's. The spectrum is of independent electrons on a finer mesh, with the empty bands raised by HSE06's shift. Tauc's line is fitted where α is 100,000 to 400,000 per cm. The index is at 1550 nm, from that spectrum alone. The index leaves out the defects' absorption, below the Tauc gap or under 0.25 eV in r²SCAN. A nearly gapless cell's index can be a fifth from the others'.", "check_against_measurements": {"summary": "Against measurements on chalcogenide films and glasses, this method's mean error, and its root-mean-square error in a change, were: density 3% low and 4% (32 cases, and 1 with no value); Young's modulus 14% low and 20% (32 cases); index 7% high and 11% (18 cases); dielectric constant κ 4% high and 24% (8 cases, and 2 with no value); Tauc gap 22% low and 29% (27 cases). Over amorphous materials of all sorts, they were 1% high and 2% for 50 bond lengths, and 1% high and 13% for 53 coordination numbers. Between like materials the Tauc gap did no better than predicting no change. There were too few cases to judge dielectric constant κ. No formation energy or thermal conductivity was compared.", "properties": {"density": {"bar": "met", "least_change_taken_as_resolved": "10%"}, "Young's modulus": {"bar": "missed, with an error in a change of 20%, against a bar of 13% and 44% for predicting no change", "least_change_taken_as_resolved": "22%"}, "refractive index": {"bar": "missed, with an error in a change of 11%, against a bar of 3.5% and 22% for predicting no change", "least_change_taken_as_resolved": "13%"}, "mean bond length": {"bar": "missed, with an error in a change of 2.7% among films, against a bar of 2% and 22% for predicting no change", "least_change_taken_as_resolved": "4%"}, "mean coordination number": {"bar": "missed, with an error in a change of 13% (15% among films), against a bar of 10% and 69% for predicting no change", "least_change_taken_as_resolved": "17%"}}, "failed": {"Tauc gap, between like materials": "an error in a change of 29%, against a bar of 9% and 24% for predicting no change"}}, "remarks": ["Tauc's line is fitted to the cells' mean r²SCAN spectrum of independent electrons, raised by that much, where α is 100,000 to 400,000 cm⁻¹."], "density_g_per_cm3": {"mean": 4.916, "standard_error": 0.022, "cells": 6}, "youngs_modulus_gpa": {"mean": 16.703, "standard_error": 0.439, "cells": 6}, "refractive_index": {"mean": 3.529, "standard_error": 0.053, "cells": 4}, "static_dielectric_constant": {"mean": 17.576, "standard_error": 0.246, "cells": 4}, "tauc_gap_ev": {"mean": 1.002, "standard_error": 0.04, "cells": 4}, "mean_coordination": {"mean": 2.617, "standard_error": 0.008, "cells": 6}, "mean_bond_length_angstrom": {"mean": 2.659, "standard_error": 0.004, "cells": 6}, "formation_energy_ev_per_atom": {"mean": 0.015, "standard_error": 0.003, "cells": 6}, "reuss_lower_bound_on_youngs_modulus_gpa": 15.157, "neighbours": {"Sb": {"Sb": {"number": 0.118, "median_distance_angstrom": 2.932}, "Si": {"number": 0.147, "median_distance_angstrom": 2.633}, "Te": {"number": 2.804, "median_distance_angstrom": 2.864}}, "Si": {"Sb": {"number": 0.118, "median_distance_angstrom": 2.633}, "Si": {"number": 0.63, "median_distance_angstrom": 2.346}, "Te": {"number": 3.236, "median_distance_angstrom": 2.532}}, "Te": {"Sb": {"number": 0.765, "median_distance_angstrom": 2.864}, "Si": {"number": 1.099, "median_distance_angstrom": 2.532}, "Te": {"number": 0.166, "median_distance_angstrom": 2.799}}}, "spectrum": {"note": "Near and below the gap it includes the defect states that so fast a quench leaves.", "photon_energy_ev": [0.5, 1.0, 1.5, 2.0, 2.5, 3.0, 3.5, 4.0], "epsilon_2": [0.0, 0.609, 4.284, 8.596, 12.401, 12.94, 12.146, 11.2]}, "notes_on_the_results": {"remarks": ["HSE06's highest filled and lowest empty levels at Γ, which may be a defect's, lie 0.96, 1.03, 0.91, 1.16 eV apart in the cells. It puts the six levels on each side of the gap 0.35 eV further apart, on average, than r²SCAN does.", "The cells' own indices are 3.597, 3.368, 3.579, 3.568, and those cells' mean density is 4.938 g/cm³."]}, "run_times": ["melt and quench on a learned NEP in LAMMPS, and an anneal on PET-MAD-S 1.6, 6 runs (98 to 105 atoms): 900 to 1,447 s each on 4 vCPUs (AMD EPYC).", "r²SCAN+rVV10 relaxation in VASP, 6 runs (98 to 105 atoms): 490 to 1,465 s each on 16 vCPUs (AMD EPYC, Intel Xeon).", "r²SCAN response to a field in VASP, 4 runs (98 to 105 atoms): 916 to 3,485 s each on 16 vCPUs (AMD EPYC, Intel Xeon).", "r²SCAN+rVV10 force constants in VASP, 4 runs (98 to 105 atoms): 399 to 815 s each on 16 vCPUs (AMD EPYC).", "r²SCAN+rVV10 elastic constants in VASP, 6 runs (98 to 105 atoms): 664 to 1,486 s each on 16 vCPUs (AMD EPYC, Intel Xeon).", "HSE06 levels in VASP, 4 runs (98 to 105 atoms): 164 to 279 s each on 16 vCPUs (AMD EPYC, Intel Xeon).", "r²SCAN optical spectrum in VASP, 4 runs (98 to 105 atoms): 438 to 724 s each on 16 vCPUs (AMD EPYC, Intel Xeon)."]}